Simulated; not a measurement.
{"formula": "MgWO4", "space_group": "P2/c", "property": "dielectric response", "method": {"name": "r²SCAN perturbation theory, at 0 K", "program": "dft", "known_error": "In our tests against measurements, in r²SCAN, electronic permittivities under 5, in transition metals' compounds, were typically 10% off (4 crystals), and static ones under 20 were 4% off (85, mostly measured at room temperature)."}, "notes": ["The indices and the reflectance, at normal incidence, hold well below the gap and above the vibrations, and the polarisability is by Clausius and Mossotti's relation. A single permittivity is a mean over directions, and the single index and the reflectance follow from the mean electronic permittivity. The principal indices are listed lowest first, and the birefringence is their spread.", "Tensors have x along a and y in the plane of a and b, and a Born tensor is that of the atom at its site's listed position, with a row for each direction of the field. An element's sites are numbered in the structure's order.", "The listed frequencies are harmonic, at Γ and transverse, with each degenerate set given once. Stability away from Γ wasn't calculated.", "The values leave out spin–orbit coupling.", "The remaining notes are on the crystal's structure and ground state.", "In a wide-gap oxide of Ti, V, Nb, Ta, Mo or W, the gap in r²SCAN is typically 0 to 15% below the measured edge of absorption, by our tests."], "caution": "The crystal's structure or ground state is in some doubt; see the notes after the results.", "structure": {"cell": {"a": 4.685, "b": 5.687, "c": 4.923, "beta": 90.5}, "sites": [["Mg", "2e", 0, 0.1712, 0.25], ["W", "2f", 0.5, 0.6827, 0.25], ["O", "4g", 0.243, 0.1229, 0.5995], ["O", "4g", 0.284, 0.3925, 0.0634]], "relaxed_in": "r²SCAN", "starting_structure": "a measured one from the Crystallography Open Database"}, "values": {"static_permittivity": 13.3, "electronic_permittivity": 4.1, "ionic_permittivity": 9.23, "refractive_index": 2.03, "principal_refractive_indices": [1.932, 1.995, 2.144], "birefringence": 0.211, "reflectance_below_the_gap": 0.115, "electronic_polarisability_Å3_per_formula_unit": 7.96, "static_permittivity_tensor": [[11.0, 0, 0.8], [0, 10.9, 0], [0.8, 0, 18.1]], "electronic_permittivity_tensor": [[3.74, 0, 0.05], [0, 3.98, 0], [0.05, 0, 4.59]], "born_charges_e": [{"site": "Mg", "mean": 2.64, "tensor": [[3.09, 0, 0.07], [0, 2.48, 0], [0.05, 0, 2.34]]}, {"site": "W", "mean": 5.73, "tensor": [[4.43, 0, 0.15], [0, 5.51, 0], [0.19, 0, 7.25]]}, {"site": "O1", "mean": -2.0, "tensor": [[-2.14, -0.97, -0.65], [-1.21, -2.2, -0.69], [-0.81, -0.48, -1.65]]}, {"site": "O2", "mean": -2.19, "tensor": [[-1.62, -0.24, 0.54], [-0.19, -1.79, -0.74], [0.69, -0.99, -3.14]]}], "infrared_active_frequencies_cm-1": [197, 245, 268, 277, 302, 338, 348, 355, 446, 468, 507, 569, 683, 785, 874], "permittivity_that_each_adds": [0.45, 2.17, 0.53, 0.71, 1.14, 0.57, 0.52, 0.98, 0.13, 0.1, 0.19, 1.0, 0.31, 0.37, 0.07], "other_optical_frequencies_cm-1": [98, 153, 186, 220, 269, 284, 300, 318, 360, 365, 396, 425, 514, 552, 678, 717, 813, 921], "highest_polar_longitudinal_frequency_cm-1": 924}, "measured": ["The measured highest Raman-active phonon that isn't an LO mode is 917 cm⁻¹, by Raman scattering, on a single crystal (Krutyak et al., 2020).", "A measured frequency includes anharmonicity, which a harmonic one leaves out, and a mode that the measurement doesn't see can lie higher.", "Measured: highest zone-centre phonon 916.8 cm⁻¹ (wolframite, highest Raman-active mode (Ag); infrared modes not listed, Raman spectroscopy).", "Measured: highest zone-centre phonon 916.8 cm⁻¹ (wolframite, 298 K, highest Raman-active mode, Ag; infrared modes not listed, Raman spectroscopy).", "Measured: refractive index 2.167 (at 1064 nm, greatest principal value, prisms).", "Measured: refractive index 2.0478 (at 633 nm, middle principal value, prism coupler).", "Measured: refractive index 2.2027 (at 633 nm, greatest principal value, prism coupler).", "Measured: static permittivity 18 (298 K, component eps11, 5-500 kHz).", "Measured: static permittivity 18 (298 K, eps11 component, 5-500 kHz).", "Measured: static permittivity 18 (298 K, eps22 component, 5-500 kHz)."], "ground_state": {"method": "r²SCAN", "program": "dft", "energy_above_hull_meV_per_atom": 0, "magnetic_order": "none"}, "notes_on_the_results": {"notes": ["Of the 9.23 that the ions add to the mean permittivity, 2.17 comes from the vibration at 245 cm⁻¹ (kinetic energy 77% O and 19% W), 1.14 from that at 302 cm⁻¹ (74% Mg and 18% O) and 1.00 from that at 569 cm⁻¹ (89% O and 10% W). The lowest vibration that adds 0.1 or more is at 197 cm⁻¹ (71% O and 23% Mg), and adds 0.45. The polar vibrations' mean frequency, weighted by what each adds and taken over inverse squares, is 303 cm⁻¹.", "The lowest optical vibration's kinetic energy is 90% W, and the highest one's 96% O.", "The structure's symmetry forbids piezoelectricity.", "The remaining notes are on the crystal's structure and ground state.", "Only estimates put some other structures of this formula higher, so one may still be lower. They rest partly on a stored DFT result in the DFT code's r²SCAN, and partly on a structure that a learned potential relaxed, and DFT didn't."]}, "run_times": {"this_property": ["r²SCAN DFPT Γ-point phonons, permittivity and Born charges with their ground state (12 atoms, 72 k-points, 288-point k-mesh for the field's response in a reduced basis): 6.3 min on 16 vCPUs (Intel Xeon)."]}}